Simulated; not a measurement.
{"formula": "LuMg", "space_group": "Pm-3m", "property": "electron–phonon coupling and superconductivity", "method": {"name": "An attempt at harmonic phonons and their coupling to the electrons by linear response in r²SCAN, without spin–orbit coupling, and then at the isotropic Eliashberg equations, with an assumed μ* of 0.13, the conventional value (arXiv:cond-mat/9604124), which we take at the phonons' root mean square energy", "program": "dft"}, "notes": ["The DFT code relaxed the crystal again in r²SCAN, where its volume is the same. Linear response gave its harmonic phonons and their coupling to the electrons, on a mesh that stands for a supercell 16 Å wide. The electrons' smearing of 0.4 eV, with which the phonons were calculated, can hide a weak charge-density wave. For the sums over the Fermi surface, the phonons and their coupling were interpolated onto a much denser mesh."], "caution": "Some of these results are doubtful; see the notes after them.", "values": {"electron_phonon_coupling_lambda": null, "superconducting_temperature_K": null}, "structure": {"cell": {"a": 3.718}, "sites": [["Lu", "1a", 0, 0, 0], ["Mg", "1b", 0.5, 0.5, 0.5]], "relaxed_in": "r²SCAN", "starting_structure": "a measured one from the Crystallography Open Database"}, "ground_state": {"method": "r²SCAN", "program": "dft", "energy_above_hull_meV_per_atom": 0, "magnetic_order": "none"}, "notes_on_the_results": {"notes": ["No value is given. Its Fermi surface has features that are too fine for the mesh. There were 5 runs, in which the phonons' mesh, the k-points and the Fermi surface's mesh stood for supercells of the following widths. At 16, 47 and 116 Å, the Fermi surface wasn't well resolved, and λ was 0.41. At 16, 47 and 158 Å, the same happened. At 16, 47 and 210 Å, the same happened. At 16, 47 and 273 Å, the same happened. At 16, 47 and 358 Å, the same happened. No larger mesh was tried, by our limits on a calculation's memory and time.", "The run's numbers follow all the same. They may be far off.", "Coupling: λ = 0.41, with 1.13 states per eV per atom at r²SCAN's Fermi level. The density of states is averaged over much less than 0.1 eV, and a mean over that range differs from it. The phonons that couple have a logarithmic mean of 10.4 meV and a root mean square of 16.2 meV, so λ⟨ω²⟩ = 106 meV². That product goes inversely as the mass of the atoms that move, so it weighs light atoms most, and compares the strength of scattering only between crystals of like masses. The highest phonon is 29.2 meV.", "Phonons under 8.5 meV give half of λ. By wavevector, the 38% of the zone that couples most strongly gives half. The three lowest of the 6 branches give 69%. By the atoms that move, Lu gives 0.27 and Mg gives 0.14.", "Transition: the isotropic Eliashberg equations give 0.20 K with an assumed repulsion of μ* = 0.13 at the phonons' root mean square energy, 0.46 K with 0.10 and none down to 0.1 K with 0.16. McMillan's formula gives 0.25 K, and Allen and Dynes's 0.26 K.", "The anisotropic equations, which let the gap vary over the Fermi surface as it can in a clean crystal, and follow the density of states away from the Fermi level, give 0.37 K. At a quarter of that temperature, the middle 90% of the states at the Fermi level have gaps of 0.039 to 0.071 meV, a spread of 62% of their mean. With a transition under 1 K, that spread is unsure, and isn't among the values.", "The coupling makes the electrons 1 + λ = 1.41 times as heavy, and with that their heat capacity over the temperature is γ = 7.53 mJ/(mol K²) per formula unit. The bands alone give a plasma energy of E = 5.0 eV and a Fermi speed of v = 0.46 × 10⁶ m/s, in the mean over directions. Without defects, the London penetration depth is then ħc√(1 + λ)/E = 47 nm. Mitrović's fit gives a superconducting gap of Δ = 0.0304 meV for the isotropic transition, and so a coherence length of ħv/(πΔ(1 + λ)) = 2260 nm.", "With an eighth of the points on the mesh for the Fermi surface, λ comes out within 1%, and the transition within 0.1 K. The density of states on the mesh for the Fermi surface is 16% above the converged one, so λ is probably about as much too high. The figure that is given for the states at the Fermi level is the converged one, and not the mesh's. These numbers are from the run at 16, 47 and 358 Å. At q = (0.5, 0, 0) and q = (0.5, 0.5, 0) in the reciprocal axes of the cell that is given, where a distortion would double the primitive cell, the phonons are merely interpolated, so an instability there could be missed.", "The Fermi level lies on a narrow peak, where the density of states is 26% above its mean over about 0.2 eV either way. The smeared phonons don't feel that peak, and scattering would wash it out, so λ may be too high. Spin fluctuations are left out, and if they are strong here they would lower the transition, or remove it.", "The remaining notes are on the crystal's structure and ground state.", "Learned potentials relaxed some other structures of this formula and put them higher, and DFT didn't calculate them, so one may still be lower."], "on_the_method": {"known_error": "In our tests on 39 superconductors it gave 0.3 to 5.5 times the measured transition temperature, and typically 1.3 times, on 20 its λ was typically 1.5 times the value inferred from experiment, and a few metals that hardly superconduct, or don't, got transitions of up to 12 K. Those runs had passed the checks that this one failed."}}, "run_times": {"this_property": ["r²SCAN single point (2 atoms, 256 k-points): 4 s on 4 vCPUs (Intel Xeon).", "r²SCAN relaxation, 2 runs (2 atoms): 8 s (2,048 k-points, 3 steps) and 11 s (4,394 k-points, 2 steps) on 4 vCPUs (Intel Xeon).", "r²SCAN DFPT electron–phonon coupling with its ground state, Boltzmann resistivity and Eliashberg equations, 3 runs (2 atoms, 1,458 k-points, 54-point q-mesh): from 2.1 min (21,296-point fine k- and q-mesh) to 4.6 min (54,000-point fine k- and q-mesh) on 16 vCPUs, summing to 10 min.", "r²SCAN DFPT electron–phonon coupling with its ground state, Boltzmann resistivity and Eliashberg equations, 2 runs (2 atoms, 1,458 k-points, 54-point q-mesh): 7.7 min (281,216-point fine k- and q-mesh) and 39 min (628,864-point fine k- and q-mesh) on 60 vCPUs (Intel Xeon).", "Together these used 49 vCPU-hours."]}}